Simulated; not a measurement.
{"formula": "Ga3AlAs4", "space_group": "P-43m", "property": "a dopant's or impurity's charge states, levels and formation energy", "of": {"defect": "Ni on Al's site"}, "series": ["Guests on Al's site in Ga3AlAs4 (P-43m)", "Ni on Al's site in different crystals"], "results": {"r²SCAN": {"method": {"name": "r²SCAN supercell at one k-point, searched from several starting structures in PBEsol, corrected for its size, and set against HSE06's band edges, with the energies of the states that are stable or nearly so from a larger supercell of 96 atoms at four k-points", "program": "VASP 6.6.1 for the supercells and the alignment of the band edges, and our DFT code for the host's permittivities, gap in HSE06 and competing phases, with our own scripts for the search, the relaxations and the size correction", "known_error": "As it's run here, against 45 measured levels of 3d metals on a site (19 in Si or Ge), this method was 0.21 eV off on average, or 17% of the gap (101% at worst), and mostly too high, where guessing mid-gap is 24% off. Any that it didn't find in the gap (8) count as at its edge. That missed our pass mark, since it often mistook the change from one guest to another. As it's run here, 30 levels of 3d metals were 0.19 eV from measured ones on average, or 22% of their mean depth, and mostly too high. Any that it didn't find in the gap (1) count as at its edge. The tests of the method as it's run here weren't blind: the calculation, and our rules for which values count, were refined after results on those cases had been seen, though nothing was fitted to them. With earlier builds and no larger supercell, a blind test passed our mark on 28 levels of Ti to Cu, nearly all in tetrahedral semiconductors, whose depths were 0.18 eV from measured ones on average (21% of the mean depth), though both in gaps of over 3.5 eV were 0.8 eV too high. Formation energies were checked only for 8 interstitial 3d metals in Si, and were 0.43 eV (16%) from measured ones on average, and mostly too low.", "formation_energies": "They are VASP's, all lowered by 0.01 eV, which is our DFT code's difference from it on single points at a charge of −1, each with its own elements. That is because VASP's PAW files here are lighter."}, "values": {"host_band_gap_in_HSE06_eV": 1.67, "stable_charges": [0, -1, -2], "transition_levels": [{"charges": "0/-1", "above_valence_band_eV": 0.59, "below_conduction_band_eV": 1.08}, {"charges": "-1/-2", "above_valence_band_eV": 1.39, "below_conduction_band_eV": 0.29}], "formation_energy_with_fermi_level_at_valence_band_top_eV": {"+1": 1.66, "0": 1.42, "-1": 2.01, "-2": 3.39, "-3": 5.32}, "formation_energy_with_fermi_level_in_mid_gap_eV": 1.17, "growth_for_these_energies": {"favours_the_defect": "most", "chemical_potentials_from_elements_at_0_K_eV": {"Ni": -0.36, "Al": -1.02}, "in_equilibrium_with": ["solid NiAs₂ from the Materials Project", "solid Ni₁₁As₈ from the Materials Project", "solid AlAs from the Materials Project"]}, "unpaired_electrons": {"0": 3, "-1": 2, "-2": 1}, "capture_of_a_carrier": {"check_of_the_relaxation_energy": {"method": "r²SCAN in VASP, on its own structures, corrected for each cell's size", "in_the_first_supercell_at_one_k_point_eV": 0.16, "in_96_atoms_with_four_k_points_eV": 0.13}, "charge_before": 0, "captures": "electron", "zero_phonon_line_eV": 1.08, "relaxation_energy_eV": 0.16, "mean_phonon_energy_meV": 22, "huang_rhys_factor": 7.5, "classical_barrier_to_nonradiative_capture_eV": 1.31, "emission_peak_if_radiative_eV": 0.92, "emission_width_at_300_K_eV": 0.22}}, "bader_charges": {"method": "Bader's partition of r²SCAN's density in our DFT code, on VASP's structures and spins, in units of e. They are usually much smaller than formal charges.", "by_the_cell's_charge": {"0": {"guest": 0.37, "atom_that_it_replaces": 2.1, "nearest_neighbours": [{"element": "As", "count": 4, "mean_charge": -0.65, "in_the_perfect_crystal": -1.1}]}, "−1": {"guest": 0.37, "atom_that_it_replaces": 2.1, "nearest_neighbours": [{"element": "As", "count": 4, "mean_charge": -0.7, "in_the_perfect_crystal": -1.1}]}, "−2": {"guest": 0.19, "atom_that_it_replaces": 2.1, "nearest_neighbours": [{"element": "As", "count": 4, "mean_charge": -0.69, "in_the_perfect_crystal": -1.1}]}}}, "second_code": {"method": "Our DFT code repeated the stable states in r²SCAN as single points on VASP's structures and spins, with its own PAW files and its own energies of the elements. It then searched each for a lower electronic state, with the spin free and the atoms held. The structures, the band edges, any change in a larger supercell and any hydrogen-like estimate are taken from the first calculation, so those aren't checked.", "levels_above_valence_band": {"(0/−1)": {"VASP_eV": 0.59, "dft_eV": 0.58, "difference_as_percent_of_the_gap": -0.7}, "(−1/−2)": {"VASP_eV": 1.39, "dft_eV": 1.41, "difference_as_percent_of_the_gap": 1.3}}, "formation_energy_from_the_elements_in_mid_gap": {"VASP_eV": 1.83, "dft_eV": 1.83, "difference_as_percent": -0.5}, "search_by_charge": {"0": "It found no state more than 0.05 eV lower.", "−1": "It found no state more than 0.05 eV lower.", "−2": "It found no state more than 0.05 eV lower."}}}, "HSE06": {"method": {"name": "HSE06 supercell at one k-point, with the atoms relaxed from where r²SCAN left them after a search in PBEsol, and corrected for its size, with r²SCAN's changes of energy in a larger supercell of 96 atoms at four k-points", "program": "Our DFT code, after the semilocal runs in VASP 6.6.1, with our own scripts for the search, the relaxations and the size correction", "known_error": "As it's run here, against 45 measured levels of 3d metals on a site (19 in Si or Ge), this method was 0.18 eV off on average, or 16% of the gap (101% at worst), where guessing mid-gap is 24% off. Any that it didn't find in the gap (7) count as at its edge. That missed our pass mark, since it often mistook the change from one guest to another. As it's run here, 30 levels of 3d metals were 0.18 eV from measured ones on average, or 21% of their mean depth. Any that it didn't find in the gap (5) count as at its edge. The tests of the method as it's run here weren't blind: the calculation, and our rules for which values count, were refined after results on those cases had been seen, though nothing was fitted to them."}, "values": {"host_band_gap_eV": 1.67, "stable_charges": [0, -1, -2], "transition_levels": [{"charges": "0/-1", "above_valence_band_eV": 0.24, "below_conduction_band_eV": 1.43}, {"charges": "-1/-2", "above_valence_band_eV": 1.42, "below_conduction_band_eV": 0.25}], "capture_of_a_carrier": {"charge_before": -2, "captures": "hole", "zero_phonon_line_eV": 1.42, "relaxation_energy_eV": 0.18, "mean_phonon_energy_meV": 20, "huang_rhys_factor": 9.2, "classical_barrier_to_nonradiative_capture_eV": 2.08, "emission_peak_if_radiative_eV": 1.24, "emission_width_at_300_K_eV": 0.24}}}, "DD-RSH-CAM": {"method": {"name": "DD-RSH-CAM supercell at one k-point, with the atoms relaxed from where r²SCAN left them after a search in PBEsol, and also from where the other hybrid did, and corrected for its size, with r²SCAN's changes of energy in a larger supercell of 96 atoms at four k-points", "program": "Our DFT code, after the semilocal runs in VASP 6.6.1, with our own scripts for the search, the relaxations and the size correction", "known_error": "As it's run here, against 42 measured levels of 3d metals on a site (19 in Si or Ge), this method was 0.23 eV off on average, or 19% of the gap (89% at worst), where guessing mid-gap is 24% off. Any that it didn't find in the gap (7) count as at its edge. That missed our pass mark, since it often mistook the change from one guest to another. It gave no value for 3 more. As it's run here, 27 levels of 3d metals were 0.44 eV from measured ones on average, or 51% of their mean depth. We count that as a miss. Any that it didn't find in the gap (7) count as at its edge. It gave no value for 3 more, which may be the harder ones. The tests of the method as it's run here weren't blind: the calculation, and our rules for which values count, were refined after results on those cases had been seen, though nothing was fitted to them."}, "values": {"host_band_gap_eV": 1.89, "stable_charges": [0, -1], "transition_levels": [{"charges": "0/-1", "above_valence_band_eV": 0.05, "below_conduction_band_eV": 1.84, "doubt": "Its hole may be widely spread, which in so small a cell makes it too deep"}]}}}, "formation_energy_from_the_elements_in_mid_gap": {"about": "The guest comes from its element at 0 K, and any atom that it replaces returns to its own, so no compound limits their chemical potentials. The Fermi level is in the middle of HSE06's gap, and each method has its own lowest charge there. The elements have r²SCAN's structures and magnetic orders in each method, but for weak moments and moves worth under 0.05 eV, and any change that r²SCAN found in a larger supercell is added in each. Unless it's noted otherwise, the r²SCAN and rev-vdW-DF2 values are VASP's, shifted by our DFT code's difference from it on single points in r²SCAN. The HSE06 value comes from the same code and supercells as its levels, with no dispersion forces. The rev-vdW-DF2 value comes from single points in VASP on r²SCAN's structures and spins, at each charge within 0.5 eV of the lowest in r²SCAN. HSE06's and rev-vdW-DF2's formation energies haven't been checked against measurements. HSE06's value rests on elemental Ni, and a hybrid is poorly suited to a magnetic metal.", "r²SCAN": {"program": "VASP, shifted towards our DFT code", "charge": -1, "energy_eV": 1.83}, "HSE06": {"program": "our DFT code", "charge": -1, "energy_eV": 1.37, "by_charge_with_fermi_level_at_valence_band_top_eV": {"0": 1.97, "−1": 2.21, "−2": 3.63}}, "rev-vdW-DF2": {"program": "VASP, shifted towards our DFT code", "charge": -1, "energy_eV": 1.87}, "agreement": {"on_the_sign": "they agree", "spread_eV": 0.5, "spread_as_percent_of_the_mean_size": 30}}, "explaining_quantities": {"about": "These are for the first supercell, and the charges that came out stable, except those whose energy is only an estimate. Each functional relaxes from the last one's structure, and stops once it's predicted to gain under 8 meV more (16 in r²SCAN, after its first step), so distances may be a few hundredths of an Å off its own minimum, or still the last one's. One k-point can split bonds that should be equal, by as much as 6% for a soft centre in a narrow gap, and so a splitting of that size doesn't show a real distortion. A guest's move off its site may be false too. Orbitals are Kohn–Sham ones at the supercell's one k-point, which misses the band edges, and count from that functional's own valence-band top with no correction for the cell's charge, so they aren't transition levels. The nearest atoms needn't all be bonded.", "host_band_edges_on_r²SCAN's_structure_with_the_mean_potentials_aligned": {"r²SCAN": {"valence_band_top_eV": 0.0, "conduction_band_bottom_eV": 1.28}, "HSE06": {"valence_band_top_eV": -0.18, "conduction_band_bottom_eV": 1.49}}, "host_static_permittivity_in_r²SCAN_principal_values": [12.6, 12.6, 12.6], "r²SCAN": {"moments_and_shares": "within VASP's atomic spheres", "nearest_atoms_of_the_replaced_atom_Å": {"As": [2.45, 2.45, 2.45, 2.45]}, "by_charge": {"0": {"nearest_atoms_Å": {"As": [2.35, 2.35, 2.35, 2.35]}, "guest_off_its_site_Å": 0.01, "largest_move_of_a_host_atom_Å": 0.11, "the_cell's_moment_μB": 3, "moment_on_the_guest_μB": 1.29, "highest_filled_orbital": {"eV": -0.36, "percent_on_the_guest": 17}, "lowest_empty_orbital": {"eV": 0.32, "percent_on_the_guest": 56}}, "-1": {"nearest_atoms_Å": {"As": [2.33, 2.33, 2.37, 2.37]}, "guest_off_its_site_Å": 0.14, "largest_move_of_a_host_atom_Å": 0.17, "the_cell's_moment_μB": 2, "moment_on_the_guest_μB": 1.19, "highest_filled_orbital": {"eV": 0.04, "percent_on_the_guest": 46}, "lowest_empty_orbital": {"eV": 0.88, "percent_on_the_guest": 68}}, "-2": {"nearest_atoms_Å": {"As": [2.31, 2.31, 2.31, 2.31]}, "guest_off_its_site_Å": 0.01, "largest_move_of_a_host_atom_Å": 0.16, "the_cell's_moment_μB": 1, "moment_on_the_guest_μB": 0.73, "highest_filled_orbital": {"eV": 0.72, "percent_on_the_guest": 67}, "lowest_empty_orbital": {"eV": 1.35, "percent_on_the_guest": 72}}}}, "HSE06": {"moments_and_shares": "Hirshfeld's and Voronoi's, in our DFT code", "nearest_atoms_of_the_replaced_atom_Å": {"As": [2.45, 2.45, 2.45, 2.45]}, "by_charge": {"0": {"nearest_atoms_Å": {"As": [2.37, 2.37, 2.37, 2.38]}, "guest_off_its_site_Å": 0.02, "largest_move_of_a_host_atom_Å": 0.1, "the_cell's_moment_μB": 3, "moment_on_the_guest_μB": 1.53, "highest_filled_orbital": {"eV": -0.5, "percent_on_the_guest": 6}, "lowest_empty_orbital": {"eV": 0.74, "percent_on_the_guest": 40}}, "-1": {"nearest_atoms_Å": {"As": [2.37, 2.37, 2.41, 2.41]}, "guest_off_its_site_Å": 0.14, "largest_move_of_a_host_atom_Å": 0.13, "the_cell's_moment_μB": 2, "moment_on_the_guest_μB": 1.49, "highest_filled_orbital": {"eV": -0.34, "percent_on_the_guest": 14}, "lowest_empty_orbital": {"eV": 1.72, "percent_on_the_guest": 58}}, "-2": {"nearest_atoms_Å": {"As": [2.35, 2.35, 2.35, 2.35]}, "guest_off_its_site_Å": 0.01, "largest_move_of_a_host_atom_Å": 0.11, "the_cell's_moment_μB": 1, "moment_on_the_guest_μB": 0.9, "highest_filled_orbital": {"eV": 0.35, "percent_on_the_guest": 40}, "lowest_empty_orbital": {"eV": 2.39, "percent_on_the_guest": 1}}}}, "DD-RSH-CAM": {"moments_and_shares": "Hirshfeld's and Voronoi's, in our DFT code", "nearest_atoms_of_the_replaced_atom_Å": {"As": [2.45, 2.45, 2.45, 2.45]}, "by_charge": {"0": {"nearest_atoms_Å": {"As": [2.46, 2.46, 2.46, 2.52]}, "guest_off_its_site_Å": 0.08, "largest_move_of_a_host_atom_Å": 0.15, "the_cell's_moment_μB": 3, "moment_on_the_guest_μB": 1.93, "highest_filled_orbital": {"eV": -0.52, "percent_on_the_guest": 4}, "lowest_empty_orbital": {"eV": 0.06, "percent_on_the_guest": 9}}, "-1": {"nearest_atoms_Å": {"As": [2.44, 2.44, 2.47, 2.47]}, "guest_off_its_site_Å": 0.11, "largest_move_of_a_host_atom_Å": 0.07, "the_cell's_moment_μB": 2, "moment_on_the_guest_μB": 1.86, "highest_filled_orbital": {"eV": -0.43, "percent_on_the_guest": 5}, "lowest_empty_orbital": {"eV": 2.36, "percent_on_the_guest": 4}}}}}, "structure": {"host": {"relaxed_in": "r²SCAN", "relaxed_by": "our DFT code", "cell": {"a": 5.671}, "sites": [["Ga", "3c", 0, 0.5, 0.5], ["Al", "1a", 0, 0, 0], ["As", "4e", 0.2498, 0.2498, 0.2498]], "starting_structure": "an ordered model of a disordered alloy, made by putting other elements into a structure from the Materials Project or the Crystallography Open Database and relaxing it with the learned potential PET-OMat"}, "defect_in_r²SCAN": {"supercell_vectors_Å": [[-5.671, -5.671, 5.671], [-5.671, 5.671, 5.671], [-5.671, 0.0, -11.342]], "the_16_nearest_atoms_from_the_guest_by_charge_Å": {"0": [["As", 1.36, 1.36, 1.35], ["As", -1.35, 1.36, -1.36], ["As", 1.36, -1.36, -1.36], ["As", -1.36, -1.37, 1.35], ["Ga", 0.0, 2.81, 2.81], ["Ga", -2.81, 0.0, 2.81], ["Ga", -2.81, 2.82, 0.0], ["Ga", 0.01, -2.82, 2.81], ["Ga", 0.01, 2.81, -2.82], ["Ga", 2.82, 0.0, 2.81], ["Ga", -2.81, -2.82, -0.01], ["Ga", 2.82, 2.82, -0.02], ["Ga", 2.82, -2.82, -0.01], ["Ga", -2.82, 0.0, -2.82], ["Ga", 0.0, -2.82, -2.82], ["Ga", 2.82, 0.0, -2.83]], "-1": [["As", 1.42, -1.2, -1.4], ["As", -1.42, -1.19, 1.42], ["As", -1.33, 1.45, -1.31], ["As", 1.32, 1.45, 1.33], ["Ga", 0.03, -2.66, -2.81], ["Ga", -0.04, -2.66, 2.82], ["Ga", -2.83, -2.67, 0.04], ["Ga", 2.82, -2.67, -0.02], ["Ga", -2.81, 0.15, -2.79], ["Ga", 2.8, 0.15, 2.8], ["Ga", -0.02, 2.92, -2.78], ["Ga", 2.85, 0.11, -2.85], ["Ga", 2.79, 2.92, 0.02], ["Ga", 0.01, 2.92, 2.8], ["Ga", -2.8, 2.92, -0.01], ["Ga", -2.86, 0.11, 2.87]], "-2": [["As", 1.35, -1.3, -1.35], ["As", 1.35, 1.29, 1.37], ["As", -1.36, -1.29, 1.36], ["As", -1.37, 1.29, -1.35], ["Ga", 2.78, 2.76, 0.05], ["Ga", -0.04, 2.76, -2.78], ["Ga", -2.8, 2.76, -0.04], ["Ga", 0.03, 2.76, 2.8], ["Ga", 2.79, -2.78, -0.05], ["Ga", -2.8, -2.78, 0.05], ["Ga", 0.05, -2.79, -2.8], ["Ga", -0.06, -2.79, 2.81], ["Ga", 2.81, 0.04, 2.84], ["Ga", -2.83, 0.04, -2.83], ["Ga", 2.83, -0.06, -2.83], ["Ga", -2.84, -0.06, 2.83]]}}}, "notes": {"on all the methods": ["Charges from +3 to −3 were calculated, in a supercell of 48 atoms whose images lie 9.8 Å apart. There, at one mean-value k-point, away from Γ, VASP relaxed 52 defect structures with PBEsol, and then, with r²SCAN, the best at each charge that the defect held. A relaxation stops, often at its first step in the second functional, once it is predicted to gain under 4 meV more in the first or 8 meV in the second (16 after its first step), and that gain is counted. One that runs out of steps may have up to 50 meV left. The size correction (after Kumagai and Oba) uses a static permittivity of 12.6. Of the structures in PBEsol, 20 began from random distortions, at charges of +1, 0, −1, −2 and −3. Where PBEsol left other forms near the best there, the lowest few were relaxed in r²SCAN too. That stage found no clearly lower state that is counted.", "Only the nearest neighbours are listed, so longer bonds may be left out.", "Every value leaves out spin–orbit coupling, which in r²SCAN narrows the host's gap by 0.10 eV (8%).", "The host was relaxed with its symmetry kept. On a coarser k-mesh that both codes took, VASP's gap with the supercell's PAW files differs from our DFT code's in HSE06 by −0.017 eV (−1.0%), and in DD-RSH-CAM by −0.084 eV (−4.5%). The conduction-band bottom is set by our DFT code's gap, so depths below it from VASP's cells would change by as much against VASP's own.", "DD-RSH-CAM's share of exact exchange comes from the electronic permittivity in r²SCAN, and wasn't made self-consistent. Fitted to the screening in the random-phase approximation on r²SCAN's bands, its inverse range is 1.20 Å⁻¹.", "The search can still miss a lower structure. In 91 settled defects of a random sample, twelve further random starting structures at each charge that they held lowered the least energy at some Fermi level by over 0.1 eV in 11, in r²SCAN's first supercell. The median of those falls was 0.4 eV (17% of the gap), and the largest 1.9 eV. Counting unstable charges too, 27 of 424 states fell by over 0.1 eV. This record's values include no such further random structures.", "To scale any error here, 0.1 eV is 6% of this crystal's gap in HSE06. The tests and other runs of ours that the methods' notes cite mostly used earlier builds of the programs."], "on r²SCAN": ["Aligned by the mean electrostatic potential, HSE06's valence-band top lies 0.18 eV below r²SCAN's, and its conduction-band bottom 0.21 eV above r²SCAN's, whose gap is 1.28 eV with the supercell's settings. Unless it is said below, a deep level stays put while those edges move, so its depth changes by that edge's shift.", "With r²SCAN, VASP also relaxed the states that are stable or nearly so in a larger supercell, of 96 atoms whose images lie 13.9 Å apart, and corrected them likewise. That changed their energies by −0.20 eV at 0, −0.05 eV at −1, −0.04 eV at −2 and −0.04 eV at −3. In that cell they and the perfect crystal were last relaxed with four k-points in place of one, which by itself changed their energies by up to 0.07 eV. One more state was run in that cell, but at a charge of +1, a carrier that was held in the first cell didn't stay localised there by our test, which can be too strict, so its energy is less sure. The results include those changes, while the structures and the relaxation that follows a capture are the first cell's. Any other charge takes the change of the nearest one that was repeated. Counting from the valence-band top, the first cell alone gave (0/−1) at 0.45 eV; (−1/−2) at 1.37 eV. A still larger cell might move (0/−1) by up to as much again, either way.", "No positive state was found to be stable in the gap (though the crossing (+1/0) lies only 0.24 eV inside the valence band).", "At a charge of −1, with two unpaired electrons and 74% of the atoms' spin on one Ni, it has 4 As at 2.33 to 2.37 Å, where Al had 4 As at 2.45 Å. At a charge of −2, with one unpaired electron and 82% of the atoms' spin on one Ni, it has 4 As at 2.31 Å, where Al had 4 As at 2.45 Å. At a charge of 0, with three unpaired electrons and 59% of the atoms' spin on one Ni, it has 4 As at 2.35 Å, where Al had 4 As at 2.45 Å.", "These energies put the crystal 3 meV per atom above its competing phases of other formulas, which is within the functional's error, so it is taken as level with them, which narrows the chemical potentials' range or fixes them.", "At a charge of 0 the defect can capture an electron from the conduction-band bottom, which frees 1.08 eV. The atoms then move, by 2.2 amu^½ Å in mass-weighted distance, and give 0.16 eV to phonons, so the emission peaks at 0.92 eV. Of that relaxation, 0.03 eV is the correction for the cell's size, mostly for the ions' polarisation beyond it. The motion and its forces are only those within the cell. By the forces that set off that motion, the phonons' mean energy is 22 meV, and so the Huang–Rhys factor is 7.5. That makes the band 0.14 eV wide at half its height in the cold, and 0.22 eV at 300 K. The two states' parabolas cross 1.3 eV up, which is the classical barrier to capture without light. Any error in HSE06's gap passes into these energies. Stiff modes rule the phonons' mean energy, so the Huang–Rhys factor is a lower bound. This isn't the light of a transition within Ni's own d or f shells, which wasn't calculated. In our tests of an earlier version of this method in GaN, emission peaks were 0.15 to 0.9 eV too low, or 4 to 26% of its gap.", "Where Ni has a partly filled d or f shell, its levels are less sure, since r²SCAN misplaces such a shell. That near the conduction-band bottom, and at so high a charge, (−1/−2) may not lie in the gap at all, given the error of the correction for the cell's size.", "With the Fermi level at the valence-band top, the formation energy is 2.79 eV at a charge of +3. By these runs that charge is never stable, and in a larger cell the defect may not keep it.", "The chemical potentials rest on energies at 0 K in r²SCAN, by our DFT code, of the elements, the host and any competing phases, each relaxed within its symmetry and searched for lower magnetic states in small cells. Those phases were picked from lists of known and predicted crystals by earlier calculations and learned potentials' estimates, so one may have been missed. Unmeasured cells that seem to be only the host with a little of the guest weren't counted."], "on HSE06": ["Our DFT code then relaxed the perfect cell and eight of the defect's structures in HSE06, on the same lattice. The perfect cell's atoms hardly moved. The valence-band top and the gap of 1.67 eV are HSE06's by our DFT code for the crystal's own cell, whose atoms were relaxed likewise, but on a k-mesh and with its symmetry kept. That hardly changed the gap.", "At each structure's end our DFT code searched for a lower electronic state, with the net spin free. The atoms were held in that search, so it can miss a state that is lower only once they have moved. For the states that count it found none more than 0.03 eV lower.", "With r²SCAN, VASP also relaxed the states that are stable or nearly so in a larger supercell, of 96 atoms whose images lie 13.9 Å apart, and corrected them likewise. That changed their energies by −0.20 eV at 0, −0.05 eV at −1, −0.04 eV at −2 and −0.04 eV at −3. In that cell they and the perfect crystal were last relaxed with four k-points in place of one, which by itself changed their energies by up to 0.07 eV. One more state was run in that cell, but at a charge of +1, a carrier that was held in the first cell didn't stay localised there by our test, which can be too strict, so its energy is less sure. HSE06 wasn't run in that cell, and its energies at those charges are given the same changes. A still larger cell might move a level by up to as much again, either way. Any other charge takes the change of the nearest one that was repeated.", "As the Fermi level rises through the gap, the defect's charge goes from 0 to −1, then −2. (0/−1) lies 0.24 eV above the valence-band top and 1.43 eV below the conduction-band bottom. (−1/−2) lies 1.42 eV above the valence-band top and 0.25 eV below the conduction-band bottom. No positive state was found to be stable in the gap (though the crossing (+1/0) lies only 0.46 eV inside the valence band).", "Counting from the valence-band top, the study from r²SCAN's energies, in the same gap, has (0/−1) at 0.59 eV; (−1/−2) at 1.39 eV.", "At a charge of −1, with two unpaired electrons and 74% of the atoms' spin on one Ni, it has 4 As at 2.37 to 2.41 Å, where Al had 4 As at 2.45 Å. At a charge of 0, with three unpaired electrons and 51% of the atoms' spin on one Ni, it has 4 As at 2.37 Å, where Al had 4 As at 2.45 Å. At a charge of −2, with one unpaired electron and 87% of the atoms' spin on one Ni, it has 4 As at 2.35 Å, where Al had 4 As at 2.45 Å.", "The defect's own relaxation in HSE06 gained 0.01 eV at +3, 0.02 eV at +2, 0.02 eV at +1, 0.01 eV at 0, 0.05 eV at −1, 0.06 eV at −2 and 0.00 eV at −3.", "At a charge of −2 the defect can capture a hole from the valence-band top, which frees 1.42 eV. The atoms then move, by 2.4 amu^½ Å in mass-weighted distance, and give 0.18 eV to phonons, so the emission peaks at 1.24 eV. Of that relaxation, 0.03 eV is the correction for the cell's size, mostly for the ions' polarisation beyond it. The motion and its forces are only those within the cell. By the forces that set off that motion, the phonons' mean energy is 20 meV, and so the Huang–Rhys factor is 9.2. That makes the band 0.14 eV wide at half its height in the cold, and 0.24 eV at 300 K. The two states' parabolas cross 2.1 eV up, which is the classical barrier to capture without light. Any error in HSE06's gap passes into these energies. Stiff modes rule the phonons' mean energy, so the Huang–Rhys factor is a lower bound. This isn't the light of a transition within Ni's own d or f shells, which wasn't calculated. This hybrid's light, as it's calculated here, wasn't checked against measurement. This capture's relaxation rests on one k-point in the first supercell, and has no usable check on more. ", "Where Ni has a partly filled d or f shell, its levels are less sure, since its starting structures and spins come from semilocal functionals, and a hybrid too can misplace such a shell. That near the conduction-band bottom, and at so high a charge, (−1/−2) may not lie in the gap at all, given the error of the correction for the cell's size."], "on DD-RSH-CAM": ["Our DFT code then relaxed the perfect cell and ten of the defect's structures in DD-RSH-CAM, on the same lattice. The perfect cell's atoms moved by up to 0.01 Å, which gained 0.01 eV, and the defect's structures were given the same moves beforehand. The valence-band top and the gap of 1.89 eV are DD-RSH-CAM's by our DFT code for the crystal's own cell, whose atoms were relaxed likewise, but on a k-mesh and with its symmetry kept. That widened the gap by 0.01 eV. DD-RSH-CAM's share of exact exchange falls from 100% at short range to 9% at long range, which is the inverse of the crystal's electronic permittivity, and is half way between at 0.4 Å.", "A carrier is widely spread in the hybrid. In so small a cell such a hole's exchange with itself and the size correction tend to make its level too deep, and it may really be shallow.", "At each structure's end our DFT code searched for a lower electronic state, with the net spin free. The atoms were held in that search, so it can miss a state that is lower only once they have moved. At a charge of +3 it found a state 1.77 eV lower, with a net moment of 0.0 μB, which isn't counted, since a carrier is in a band or a wide orbital there, which gains too much by exchange with itself in so small a cell. At a charge of −3 that search didn't finish.", "At a charge of +1 the defect was also relaxed from the structure and spin that it has in HSE06, which gave no clearly lower state that it holds tightly. At a charge of 0 the defect was also relaxed from the structure and spin that it has in HSE06, which gave no clearly lower state that it holds tightly.", "With r²SCAN, VASP also relaxed the states that are stable or nearly so in a larger supercell, of 96 atoms whose images lie 13.9 Å apart, and corrected them likewise. That changed their energies by −0.20 eV at 0, −0.05 eV at −1, −0.04 eV at −2 and −0.04 eV at −3. In that cell they and the perfect crystal were last relaxed with four k-points in place of one, which by itself changed their energies by up to 0.07 eV. One more state was run in that cell, but at a charge of +1, a carrier that was held in the first cell didn't stay localised there by our test, which can be too strict, so its energy is less sure. DD-RSH-CAM wasn't run in that cell, and its energies at those charges are given the same changes. A still larger cell might move a level by up to as much again, either way. Any other charge takes the change of the nearest one that was repeated.", "As the Fermi level rises through the gap, the defect's charge goes from 0 to −1. (0/−1) lies 0.05 eV above the valence-band top and 1.84 eV below the conduction-band bottom. No positive state was found to be stable in the gap (though the crossing (+1/0) lies only 0.40 eV inside the valence band).", "Counting from the valence-band top, the study from r²SCAN's energies, in HSE06's gap of 1.7 eV, has (0/−1) at 0.59 eV; (−1/−2) at 1.39 eV. That puts (0/−1) 1.08 eV and (−1/−2) 0.29 eV below HSE06's conduction-band bottom.", "At a charge of −1, with two unpaired electrons and 92% of the atoms' spin on one Ni, it has 4 As at 2.44 to 2.47 Å, where Al had 4 As at 2.45 Å. At a charge of 0, with three unpaired electrons and 64% of the atoms' spin on one Ni, it has 4 As at 2.46 to 2.52 Å, where Al had 4 As at 2.45 Å.", "The defect's own relaxation in DD-RSH-CAM gained 0.23 eV at +3, 0.60 eV at +2, 0.50 eV at +1, 0.34 eV at 0, 0.27 eV at −1, 0.17 eV at −2 and 0.01 eV at −3. At a charge of 0 a carrier has a wide orbital, which in so small a cell gains up to 0.17 eV too much by exchange with itself, so it may be bound that much less.", "Where Ni has a partly filled d or f shell, its levels are less sure, since its starting structures and spins come from semilocal functionals, and a hybrid too can misplace such a shell."]}, "run_times": ["HSE06 single point, with a search for lower states, in our DFT code, 2 runs (48 atoms): 184 to 756 s each on 8 vCPUs (AMD EPYC).", "HSE06 relaxation, with a search for lower states, in our DFT code, 10 runs (48 atoms): 74 to 1,908 s each on 8 vCPUs (AMD EPYC, Intel Xeon).", "HSE06 band edges of the host in our DFT code, 2 runs (8 atoms): 12 s each on 16 vCPUs (AMD EPYC).", "HSE06 relaxation of the host's own cell in our DFT code (8 atoms): 14 s on 8 vCPUs (AMD EPYC).", "DD-RSH-CAM single point, with a search for lower states, in our DFT code (48 atoms): 190 s on 8 vCPUs (AMD EPYC).", "DD-RSH-CAM relaxation, with a search for lower states, in our DFT code, 11 runs (48 atoms): 203 to 5,501 s each on 8 vCPUs (AMD EPYC, Intel Xeon).", "DD-RSH-CAM band edges of the host in our DFT code, 2 runs (8 atoms): 10 to 16 s each on 16 vCPUs (AMD EPYC, Intel Xeon).", "DD-RSH-CAM relaxation of the host's own cell in our DFT code (8 atoms): 29 s on 8 vCPUs (Intel Xeon).", "HSE06 single point of a reference in our DFT code, 2 runs (1 atoms): 7 to 94 s each on 8 vCPUs (AMD EPYC).", "r²SCAN single point, with a search for lower states, in our DFT code, 4 runs (48 atoms): 32 to 269 s each on 8 vCPUs (AMD EPYC, Intel Xeon).", "r²SCAN single point of a reference in our DFT code, 2 runs (1 atoms): 4 s each on 8 vCPUs (AMD EPYC)."]}